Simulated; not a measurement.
{"material": "amorphous SiO₂/largely crystalline HfO₂ with an oxide layer of Hg", "family": "dipole layers between amorphous silica and largely crystalline hafnia", "design": {"dopant": "Hg", "codopant": null, "share": 50}, "added_cations_1e14_per_cm2": {"Hg": 7.26}, "method": "Learned potentials made this structure. NEP89 quenched the two films, and PET-MAD relaxed them, and then, with every mass set to 25 u, melted the middle of the stack at 5000 K, held it at 3200 K for 4.5 ps, cooled it to 1400 K in 9 ps and then to 100 K, and relaxed it. r²SCAN at 500 eV (PAW, Γ point, dipole correction) then relaxed it for up to 12 steps, towards 0.12 eV/Å. Atoms tagged 0 stayed where the potentials put them, and those tagged 2 moved as one body. The undoped stacks' and crystalline oxides' values were calculated beforehand in the DFT code, with the same PAW files. A threshold shift is the vacuum step of a blank, which is the same stack with a layer of HfO₂, less this stack's.", "check_against_measurements": "This method missed its check: for six elements, differences between mean shifts were 0.32 V off, where 0.25 was allowed and predicting no change gives 0.44. That supports a large change's direction, and not its size. The other quantities are unchecked. No measured shift was compared for Hg.", "limits": "There is no silicon channel, gate metal or fixed charge, and the layer was put at the interface by hand. The potentials have no explicit long-range electrostatics. PET-MAD's energies favour large dipoles more than r²SCAN's do, so it probably exaggerates differences between layers. The slab's free faces can set its gap. The melt's height is fixed by an assumed volume for each oxide, which the added thickness mostly repeats.", "note": "This is one small glass. Its step scatters from glass to glass by 0.6 to 1.2 V, depending on the layer, so only the mean of many is a prediction. A state's shares are as the DFT code divides it among the atoms, and another division would give other shares.", "zero_of_the_shifts": "The blank only adds HfO₂ to HfO₂, which should shift nothing, yet its vacuum step lies 0.26 ± 0.05 V from that of the stack with no layer, for an unknown cause. So the zero of these shifts is unsure by about that much, and those from the blank were mostly more negative than the measured ones.", "left_out_of_the_mean_because": "the gap was under 0.2 eV", "r2SCAN": {"vacuum_step_hafnia_less_silica_eV": -0.283, "slab_gap_eV": 0.026, "highest_filled_state_shares": {"O": 0.95, "Si": 0.0, "Hf": 0.05, "Hg": 0.0}, "lowest_empty_state_shares": {"O": 0.9, "Si": 0.01, "Hf": 0.03, "Hg": 0.06}, "threshold_shift_V": -0.171, "largest_force_left_eV_per_angstrom": 0.166, "dopants": {"Hg": {"effective_coordination_number": 2.7, "oxygen_bond_angstrom": 2.197, "share_of_its_oxygens_on_Si": 0.41, "share_of_its_oxygens_on_Hf": 0.59}}, "Si_O_Si_bridges": 43, "oxygens_on_one_Si": 11, "O_O_bonds": 0}, "structure_from_the_learned_potentials": {"cell_angstrom": [10.5, 10.5, 29.0], "elements": "O O Si Si Si O O O Si O O Si O O Si O Si O Si Si O O O O O Si O Si O O O O Si O Si Si O O Si O O O O Si O O O O O O Si O O Si O O O O O O Si O Si O Si Si O O O Si Si O O O O O O O Hf O O Hf O Hf O Hf Hf O Hf O Hf Hf O O Hf O O O Hf O O O O O O Hf O O Hf O O Hf O O Hf O Hf O Hf O Hf Hf Hf O Hf O Hf O O O Hf O O O O O O O O O Hf O O Hf Hg O O Hg Hg O Hg O Hg O O Hg O O Hg Hg", "tags": "1110001110011001101110100001111000000010001001111010111100111110101110002211112111212211122112112221222112211121111121111221221112121211221111121111111111111111", "positions_angstrom": [[5.381, 8.681, 10.413], [4.134, 2.448, 8.747], [0.539, 5.345, 10.838], [5.177, 0.056, 6.765], [10.236, 8.836, 7.151], [8.065, 0.122, 8.464], [7.93, 0.929, 13.272], [2.008, 2.21, 10.299], [6.47, 0.738, 16.726], [1.141, 4.42, 7.544], [4.697, 5.555, 5.584], [7.47, 0.544, 11.723], [0.18, 1.946, 12.147], [2.021, 5.082, 5.18], [1.091, 3.98, 5.978], [1.521, 5.206, 12.111], [6.106, 8.247, 11.839], [6.965, 6.523, 6.728], [9.343, 10.459, 9.44], [4.644, 3.94, 9.087], [1.17, 6.133, 9.535], [5.476, 10.496, 8.328], [8.158, 6.78, 9.144], [4.266, 1.364, 6.366], [8.49, 2.088, 6.735], [3.159, 6.142, 5.71], [2.283, 10.496, 5.394], [5.153, 10.211, 9.893], [7.795, 2.173, 11.144], [10.367, 10.443, 14.649], [5.528, 3.74, 10.402], [9.384, 10.019, 6.355], [2.674, 8.983, 5.908], [4.204, 9.258, 6.486], [2.622, 1.268, 6.378], [8.585, 3.684, 6.392], [8.774, 4.814, 7.572], [2.877, 6.382, 7.297], [2.976, 1.45, 9.272], [6.706, 0.15, 6.159], [2.934, 7.616, 5.026], [1.292, 8.655, 6.74], [10.215, 1.325, 9.522], [8.154, 0.487, 6.886], [1.854, 2.555, 5.8], [8.747, 10.18, 10.918], [3.272, 4.79, 9.245], [6.882, 9.523, 12.475], [3.296, 10.094, 13.164], [9.471, 7.399, 6.958], [6.881, 3.494, 11.273], [7.084, 4.106, 5.801], [7.287, 7.158, 11.566], [0.406, 2.336, 10.596], [7.839, 4.705, 10.814], [5.056, 7.614, 12.872], [10.009, 3.853, 5.545], [5.543, 4.683, 7.948], [3.87, 4.342, 12.913], [9.769, 6.304, 11.233], [8.221, 6.239, 10.669], [6.411, 3.664, 12.824], [2.418, 4.82, 13.452], [2.164, 1.002, 7.938], [5.039, 3.518, 13.705], [2.068, 5.464, 8.361], [3.581, 0.152, 10.031], [6.052, 0.634, 10.834], [0.211, 1.82, 16.593], [8.352, 6.4, 7.59], [6.032, 5.204, 6.474], [10.206, 9.215, 8.731], [9.375, 3.399, 22.329], [1.869, 10.26, 21.71], [6.147, 10.462, 15.335], [6.711, 1.944, 21.339], [2.248, 7.132, 18.3], [2.097, 0.083, 18.298], [3.312, 8.66, 22.159], [2.238, 1.75, 20.157], [7.656, 4.408, 20.344], [8.574, 5.067, 18.694], [9.954, 8.744, 23.974], [5.87, 3.764, 21.009], [1.9, 1.665, 23.635], [3.081, 1.624, 21.972], [2.369, 6.896, 16.306], [4.943, 5.68, 21.019], [4.204, 0.308, 14.785], [4.129, 3.442, 22.125], [8.686, 1.481, 22.125], [0.586, 0.011, 19.935], [10.016, 10.386, 18.034], [6.81, 4.816, 22.87], [5.943, 10.303, 21.124], [5.326, 4.109, 15.173], [9.766, 7.094, 22.088], [7.212, 7.807, 23.9], [5.937, 6.68, 22.949], [0.976, 5.542, 16.551], [9.88, 10.235, 21.834], [1.504, 3.616, 21.836], [1.981, 8.712, 23.789], [9.521, 1.49, 20.056], [1.178, 8.389, 16.029], [0.626, 6.986, 23.549], [1.723, 6.875, 21.85], [3.945, 8.53, 15.884], [4.047, 6.426, 19.281], [2.556, 5.345, 20.113], [1.892, 5.091, 23.858], [0.876, 10.303, 16.405], [5.634, 7.67, 18.701], [2.58, 0.644, 15.759], [7.439, 8.41, 18.669], [6.89, 4.594, 17.643], [8.719, 5.303, 22.09], [6.906, 10.06, 17.735], [9.267, 1.788, 17.992], [4.59, 1.977, 13.85], [1.003, 6.776, 19.939], [3.023, 5.236, 22.15], [0.512, 3.448, 23.53], [9.691, 4.043, 15.06], [8.382, 8.603, 22.495], [9.896, 1.483, 23.817], [1.075, 3.626, 16.286], [9.975, 5.517, 20.151], [5.081, 1.599, 17.007], [7.379, 10.397, 22.493], [3.454, 1.729, 18.588], [9.916, 5.274, 23.87], [4.738, 0.442, 19.592], [5.396, 8.451, 21.712], [7.466, 6.922, 21.551], [9.822, 3.724, 17.926], [3.942, 6.827, 23.21], [4.307, 0.084, 22.397], [2.824, 3.174, 17.285], [7.642, 9.291, 20.366], [5.115, 3.975, 17.15], [0.325, 8.612, 19.862], [3.26, 8.079, 20.269], [0.688, 10.333, 23.423], [3.906, 9.213, 18.162], [7.703, 1.779, 16.763], [0.024, 3.892, 10.352], [0.408, 8.652, 11.988], [8.87, 2.501, 14.061], [2.579, 6.218, 14.288], [8.707, 5.764, 15.141], [1.817, 3.68, 14.415], [5.765, 7.755, 15.416], [7.759, 7.524, 15.055], [4.843, 3.325, 19.224], [8.573, 9.437, 14.319], [8.623, 6.952, 18.094], [4.149, 5.718, 17.312], [1.667, 0.795, 12.896], [2.906, 7.924, 12.79]]}, "structure_after_r2SCAN": {"cell_angstrom": [10.5, 10.5, 29.0], "elements": "O O Si Si Si O O O Si O O Si O O Si O Si O Si Si O O O O O Si O Si O O O O Si O Si Si O O Si O O O O Si O O O O O O Si O O Si O O O O O O Si O Si O Si Si O O O Si Si O O O O O O O Hf O O Hf O Hf O Hf Hf O Hf O Hf Hf O O Hf O O O Hf O O O O O O Hf O O Hf O O Hf O O Hf O Hf O Hf O Hf Hf Hf O Hf O Hf O O O Hf O O O O O O O O O Hf O O Hf Hg O O Hg Hg O Hg O Hg O O Hg O O Hg Hg", "tags": "1110001110011001101110100001111000000010001001111010111100111110101110002211112111212211122112112221222112211121111121111221221112121211221111121111111111111111", "positions_angstrom": [[5.339, 8.69, 10.367], [4.109, 2.474, 8.726], [0.494, 5.444, 10.793], [5.177, 0.056, 6.765], [10.236, 8.836, 7.151], [8.065, 0.122, 8.464], [7.891, 0.868, 13.287], [1.976, 2.238, 10.284], [6.329, 1.204, 16.706], [1.141, 4.42, 7.544], [4.697, 5.555, 5.584], [7.459, 0.499, 11.731], [0.116, 2.038, 12.11], [2.021, 5.082, 5.18], [1.091, 3.98, 5.978], [1.478, 5.424, 12.061], [6.06, 8.255, 11.795], [6.965, 6.523, 6.728], [9.352, 10.483, 9.422], [4.634, 3.957, 9.084], [1.143, 6.192, 9.481], [5.476, 10.496, 8.328], [8.111, 6.802, 9.129], [4.266, 1.364, 6.366], [8.49, 2.088, 6.735], [3.159, 6.142, 5.71], [2.283, 10.496, 5.394], [5.142, 10.231, 9.882], [7.777, 2.174, 11.22], [10.091, 10.814, 14.82], [5.517, 3.721, 10.396], [9.384, 10.019, 6.355], [2.674, 8.983, 5.908], [4.204, 9.258, 6.486], [2.622, 1.268, 6.378], [8.585, 3.684, 6.392], [8.774, 4.814, 7.572], [2.877, 6.382, 7.297], [2.961, 1.48, 9.268], [6.706, 0.15, 6.159], [2.934, 7.616, 5.026], [1.292, 8.655, 6.74], [10.187, 1.376, 9.492], [8.154, 0.487, 6.886], [1.854, 2.555, 5.8], [8.787, 10.196, 10.912], [3.261, 4.806, 9.264], [6.904, 9.488, 12.391], [3.188, 10.258, 13.269], [9.471, 7.399, 6.958], [6.866, 3.509, 11.273], [7.084, 4.106, 5.801], [7.137, 7.063, 11.533], [0.374, 2.406, 10.556], [7.847, 4.676, 10.752], [4.932, 7.743, 12.823], [10.009, 3.853, 5.545], [5.543, 4.683, 7.948], [3.842, 4.649, 12.856], [9.699, 6.37, 11.194], [8.153, 6.232, 10.639], [6.379, 3.785, 12.806], [2.393, 5.132, 13.405], [2.164, 1.002, 7.938], [4.966, 3.765, 13.642], [2.068, 5.464, 8.361], [3.579, 0.198, 10.047], [6.067, 0.644, 10.807], [0.133, 2.235, 16.618], [8.352, 6.4, 7.59], [6.032, 5.204, 6.474], [10.206, 9.215, 8.731], [9.207, 3.88, 22.246], [1.701, 10.74, 21.628], [5.998, 10.857, 15.37], [6.537, 2.42, 21.243], [2.081, 7.515, 18.198], [1.954, 0.494, 18.342], [3.143, 9.141, 22.076], [2.043, 2.288, 20.086], [7.462, 4.934, 20.248], [8.405, 5.562, 18.588], [9.785, 9.224, 23.891], [5.694, 4.243, 20.908], [1.731, 2.146, 23.552], [2.912, 2.104, 21.89], [2.27, 7.297, 16.164], [4.778, 6.168, 20.954], [4.064, 0.609, 14.811], [3.96, 3.922, 22.042], [8.518, 1.961, 22.042], [0.383, 0.462, 19.902], [9.85, 10.83, 18.033], [6.642, 5.296, 22.787], [5.783, 10.838, 21.048], [5.268, 4.423, 15.082], [9.598, 7.574, 22.005], [7.044, 8.287, 23.817], [5.769, 7.16, 22.866], [0.82, 5.978, 16.39], [9.712, 10.715, 21.751], [1.336, 4.096, 21.753], [1.812, 9.192, 23.706], [9.333, 1.984, 19.999], [1.12, 8.854, 15.939], [0.458, 7.467, 23.466], [1.555, 7.356, 21.767], [3.907, 8.92, 15.891], [3.897, 6.827, 19.163], [2.394, 5.803, 20.048], [1.724, 5.571, 23.775], [0.794, 10.727, 16.501], [5.487, 8.101, 18.644], [2.504, 1.056, 15.855], [7.273, 8.884, 18.63], [6.73, 5.072, 17.542], [8.551, 5.784, 22.007], [6.742, 10.584, 17.795], [9.12, 2.26, 17.938], [4.426, 2.258, 13.803], [0.83, 7.216, 19.851], [2.855, 5.717, 22.067], [0.343, 3.929, 23.447], [9.551, 4.166, 14.908], [8.214, 9.084, 22.412], [9.727, 1.964, 23.734], [0.938, 4.041, 16.174], [9.796, 5.979, 20.069], [4.969, 2.095, 17.008], [7.211, 10.877, 22.41], [3.259, 2.222, 18.498], [9.748, 5.754, 23.787], [4.538, 0.99, 19.563], [5.228, 8.932, 21.629], [7.288, 7.418, 21.467], [9.621, 4.201, 17.81], [3.773, 7.307, 23.128], [4.139, 0.565, 22.314], [2.684, 3.662, 17.194], [7.471, 9.743, 20.332], [4.978, 4.404, 17.038], [0.19, 9.053, 19.819], [3.141, 8.516, 20.161], [0.519, 10.814, 23.34], [3.816, 9.684, 18.137], [7.585, 2.222, 16.675], [0.03, 3.969, 10.32], [0.397, 8.754, 11.673], [8.787, 2.492, 14.031], [2.526, 6.543, 14.221], [8.488, 5.842, 14.882], [1.76, 4.005, 14.36], [5.668, 8.083, 15.303], [7.571, 7.628, 14.649], [4.652, 3.855, 19.142], [8.745, 9.352, 14.599], [8.465, 7.458, 18.0], [3.998, 6.164, 17.179], [1.634, 0.958, 12.85], [2.886, 8.128, 12.406]]}, "run_times": ["melt and quench of 2 cells with the learned potential PET-MAD, 64 runs (160 atoms): 2,447 to 7,797 s each on 4 vCPUs (AMD EPYC, Intel Xeon).", "r²SCAN relaxation, 121 runs (160 atoms): 114 to 1,939 s each on 16 vCPUs (AMD EPYC, Intel Xeon).", "HSE06 single point, 3 runs (160 atoms): 553 to 1,151 s each on 16 vCPUs (AMD EPYC, Intel Xeon)."]}